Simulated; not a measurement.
{"formula": "Zr2CoPdCu", "space_group": "P2_1/m", "property": "electric field gradients and quadrupole couplings", "method": {"name": "r²SCAN", "program": "our DFT code", "known_error": "In our tests on 74 crystals, none a known magnet or with a U, 83 quadrupole couplings lay typically 10% from the measured ones, but small ones can be far off, and in four salts with nearly degenerate d orbitals Fe's Mössbauer splittings were mostly 1.6 to 3 times too large."}, "notes": ["The gradients are for atoms at rest. Vzz is the tensor's principal value of largest size. A coupling is the size of eQVzz/h, for the isotope's tabulated quadrupole moment Q (Stone, IAEA, INDC(NDS)-0833, 2021). A site's number counts its element's sites in the structure's order.", "The gradient at Pd is what is left of large parts that cancel. In our repeats of gradients over 0.3 × 10²¹ V/m² that passed our other checks, our DFT code's and VASP's sizes differed by over a quarter at 3 of 36 sites of Pd and 12 of 55 of Pt.", "At Zr1, Zr2, Co and Pd, a coarser mesh of k-points may change the gradient by up to a quarter, or by 0.04 × 10²¹ V/m² where it is small.", "The gradients are those of the magnetic state, whose order, uneven filling of the orbitals or slight distortion can give a site a gradient or an asymmetry that the structure's symmetry forbids. Where it makes a site's atoms differ, the largest is given. An NQR line leaves out the hyperfine field of that order, which would split it.", "The remaining notes are on the crystal's structure and ground state.", "r²SCAN puts the magnetic metals Cr, Fe and Co too low in energy beside many of their compounds, so one that has been made can seem unstable, most of all where that element is among its competing phases.", "r²SCAN can give a metal moments that are too large, or that the real one lacks, and can choose the wrong order."], "caution": "Some of these results are doubtful; see the notes after them.", "values": {"sites": {"Zr1": {"Vzz_1e21_V_per_m2": 3.38, "asymmetry": 0.05, "isotope": "91Zr", "quadrupole_coupling_size_MHz": 14.4, "highest_NQR_line_MHz": 4.31}, "Zr2": {"Vzz_1e21_V_per_m2": 5.2, "asymmetry": 0.82, "isotope": "91Zr", "quadrupole_coupling_size_MHz": 22.1, "highest_NQR_line_MHz": 6.03}, "Co": {"Vzz_1e21_V_per_m2": 4.63, "asymmetry": 0.16, "isotope": "59Co", "quadrupole_coupling_size_MHz": 47.1, "highest_NQR_line_MHz": 10.1}, "Pd": {"Vzz_1e21_V_per_m2": -8.77, "asymmetry": 0.33, "isotope": "105Pd", "quadrupole_coupling_size_MHz": 140, "highest_NQR_line_MHz": 41.1}, "Cu": {"Vzz_1e21_V_per_m2": -2.47, "asymmetry": 0.21, "Vzz_axis": "at 15° to its shortest bond (to Co)", "isotope": "63Cu", "quadrupole_coupling_size_MHz": 13.2, "highest_NQR_line_MHz": 6.63}}}, "structure": {"cell": {"a": 6.491, "b": 3.87, "c": 7.067, "beta": 110.67}, "sites": [["Zr", "2e", 0.022, 0.25, 0.2031], ["Zr", "2e", 0.6357, 0.25, 0.3727], ["Co", "2e", 0.0781, 0.25, 0.5949], ["Pd", "2e", 0.6785, 0.25, 0.8], ["Cu", "2e", 0.3485, 0.25, 0.9451]], "relaxed_in": "r²SCAN", "starting_structure": "a calculated one from the Alexandria database"}, "ground_state": {"method": "r²SCAN", "program": "our DFT code", "energy_above_hull_meV_per_atom": 105, "magnetic_order": "antiferromagnetic"}, "notes_on_the_results": {"notes": ["By Löwdin's projections, Cu's d orbitals hold 9.71 electrons, and dxy + dx²−y² − (dxz + dyz)/2 − dz² is +0.01, with z along the axis of Vzz. These counts move charge from anions to cations, so they compare only between sites with like neighbours, and to about 0.03 electron. A positive imbalance makes Vzz more positive, but uneven p orbitals, which aren't counted, often outweigh it.", "Where the asymmetry is near 1, Vzz's sign and axis say little."]}, "run_times": {"this_property": ["Our DFT code, r²SCAN single point with electric field gradients, 2 runs (20 atoms, spin-polarised): 2.1 min (280 k-points) and 2.7 min (560 k-points) on 16 vCPUs (Intel Xeon).", "Our DFT code, r²SCAN single point (20 atoms, 280 k-points, spin-polarised): 4.1 min on 16 vCPUs (Intel Xeon).", "Together these used 2.4 vCPU-hours."]}}